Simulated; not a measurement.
{"formula": "LiFePO4", "space_group": "Pnma", "property": "orbital make-up of the electronic states", "method": {"name": "r²SCAN+U (U = 2.5 eV on Fe), with Löwdin's projections of the states", "program": "our DFT code", "known_error": "In our tests on eleven compounds of Cr to Ni, VASP's U, which acts on other orbitals than our DFT code's, gave the d states 1 to 9 points more of the valence edge, in one made the lowest empty state another band's, and moved the d states' centre up by up to 0.4 eV and the anion's p down by up to 0.6 in the five where those were compared, while another choice of orbitals often changes a share by 10 to 60% of itself."}, "notes": ["Our DFT code projects the states on free atoms' orbitals, made orthogonal by Löwdin's method, and our own script averages over energy, so counts and shares are approximate.", "A shell's centre is the mean energy of the middle 80% of its filled states, over all its element's atoms, and its marks are the means around their 10% and 90% points. Its count includes its share of the bonds, so a formally empty shell has one too.", "What a shell has below the lowest energy that is counted, as in the 2s bands of N, O and F, is left out, so its count can be short.", "Energies are from the valence-band top, and states are counted down to −12 eV. A shell may have gaps between its marks, so its centre is a mean and needn't be a level. Weight in a distant band can pull a mark far out, and the centre too.", "The U lowers the filled states of the shell that it acts on and raises the empty ones, so these figures depend on its size.", "The shares of the highest filled and the lowest empty state are means over any states that are degenerate with them. Those within 0.3 eV can differ, since a flatter band nearby can outweigh that state.", "The rest of the states lies in shells that aren't named, such as most elements' outer s, or in no orbital, as between the atoms. Most metals' empty p shells aren't projected on, so their neighbours' counts and shares take in part of that weight.", "The remaining notes are on the crystal's structure and ground state.", "In our tests on oxides, the gap in r²SCAN with a U missed measured ones by 0.5 eV on average, and was about as often too wide as too narrow.", "r²SCAN+U can choose the wrong magnetic order, or give one to a crystal that really has none."], "caution": "The crystal's structure or ground state is in some doubt; see the notes after the results.", "structure": {"cell": {"a": 10.318, "b": 6.01, "c": 4.688}, "sites": [["Li", "4a", 0, 0, 0], ["Fe", "4c", 0.2186, 0.25, 0.4717], ["P", "4c", 0.4063, 0.25, 0.9169], ["O", "4c", 0.044, 0.25, 0.7102], ["O", "4c", 0.4051, 0.25, 0.2419], ["O", "8d", 0.1651, 0.5462, 0.2844]], "relaxed_in": "r²SCAN+U (U = 2.5 eV on Fe)", "starting_structure": "a measured one from the Crystallography Open Database"}, "values": {"filled_shells": {"Fe 3d": {"electrons_per_atom": 6.2, "centre_eV": -3.2, "lower_mark_eV": -6.1, "upper_mark_eV": -0.3}, "P 3p": {"electrons_per_atom": 1.1, "centre_eV": -6.9, "lower_mark_eV": -7.8, "upper_mark_eV": -4.4}, "O 2p": {"electrons_per_atom": 5.1, "centre_eV": -4.66, "lower_mark_eV": -7.9, "upper_mark_eV": -2.2}}, "shares_within_0.3_eV_of_the_valence_band_top_percent": {"Fe 3d": 92, "O 2p": 6, "the rest": 1}, "shares_within_0.3_eV_of_the_conduction_band_bottom_percent": {"Fe 3d": 91, "O 2p": 4, "P 3p": 1, "the rest": 4}, "shares_of_the_highest_filled_state_percent": {"Fe 3d": 92, "O 2p": 7, "the rest": 1}, "shares_of_the_lowest_empty_state_percent": {"Fe 3d": 73, "O 2p": 4, "P 3p": 1, "the rest": 22}}, "ground_state": {"method": "r²SCAN+U", "program": "our DFT code", "energy_above_hull_meV_per_atom": 0, "magnetic_order": "antiferromagnetic"}, "notes_on_the_results": {"notes": ["The remaining notes are on the crystal's structure and ground state.", "The electrons with a U may settle in several states, and this is the lowest that a search found in this cell."]}, "run_times": {"this_property": ["Our DFT code, r²SCAN+U single point with density of states (28 atoms, 72 k-points, 648-point k-mesh for the density of states, spin-polarised): 4.5 min on 16 vCPUs (AMD EPYC)."]}}